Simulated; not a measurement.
{"formula": "Yb(NO3)3", "space_group": "P2_1/c", "property": "one free layer's structure and bands, and the energy to peel it off the crystal", "method": {"name": "r²SCAN+rVV10, with HSE06 for the gap that is marked so", "program": "dft", "known_error": "Layers with moments or a Hubbard U are all but untested against measurement, and in our tests of r²SCAN+rVV10 on others its exfoliation energies lay within the wide scatter of measurements for three crystals and 35% under the one measurement for a fourth, the gaps of 11 monolayers were on average a fifth narrower than tunnelling spectra give on a substrate (which itself narrows them), and the ionisation energies of three dichalcogenides were within 0.15 eV of the usual values on a substrate, so that with the narrow gaps their affinities came out 0.4 to 0.6 eV too large, while wide-gap BN's ionisation energy was 1.5 eV too small. Those tests were all without HSE06."}, "notes": ["X lies along the layer's a, and Y along its b.", "Here k is in the reciprocal vectors of the layer's cell.", "The f electrons may fill other orbitals in each run in HSE06 or with spin–orbit coupling, which isn't checked, so those gaps are less sure.", "The layer's other figures leave out spin–orbit coupling.", "The free layer keeps the order of spins that it has within the crystal, and no other was tried.", "The shortest contact between the crystal's layers is O–O.", "The layer was relaxed with about 14 Å of vacuum between its images, keeping its symmetry, and wasn't tested for distortions or unstable vibrations. Its cell is converged to about 0.3% by its stress, with any steps made between relaxations in fixed cells.", "The space group and the ground state are the bulk crystal's, as are the sizes of the errors in the later notes, though their warnings about the method hold for the layer too.", "The remaining notes are on the crystal's structure and ground state.", "r²SCAN binds trivalent Yb too weakly, by about 0.6 eV for each Yb atom beyond its usual error, and divalent YbCl₂ by 0.4, in our tests against measurement. It also puts Yb's filled 4f levels too high, which narrows the gap of a compound of divalent Yb or closes it.", "Beside the open 4f shell of trivalent Ce, Eu or Yb, the gap in r²SCAN+rVV10 usually opens at the 4f levels, and was 4 to 8 times too narrow in our tests on five oxides.", "r²SCAN+rVV10 can choose the wrong magnetic order, or give one to a crystal that really has none."], "caution": "Some of these results are doubtful; see the notes after them.", "structure": {"free_layer": {"layer_group_in_its_standard_setting": "p2_1/b11", "cell": {"a": 6.038, "b": 9.51, "gamma": 90.0}, "columns": ["element", "x", "y", "height_Å", "moment_within_its_sphere_μB"], "atoms": [["Yb", 0.1882, 0.8054, -2.569, 0.89], ["Yb", 0.3118, 0.3054, -2.569, -0.89], ["Yb", 0.6882, 0.6946, 2.569, 0.89], ["Yb", 0.8118, 0.1946, 2.569, -0.89], ["N", 0.2042, 0.0583, -4.122, 0.0], ["N", 0.2958, 0.5583, -4.122, 0.0], ["N", 0.7367, 0.8285, -3.097, 0.0], ["N", 0.7633, 0.3285, -3.097, 0.0], ["N", 0.1079, 0.3292, -0.09, 0.0], ["N", 0.3921, 0.8292, -0.09, 0.0], ["N", 0.6079, 0.1708, 0.09, 0.0], ["N", 0.8921, 0.6708, 0.09, 0.0], ["N", 0.2367, 0.6715, 3.097, 0.0], ["N", 0.2633, 0.1715, 3.097, 0.0], ["N", 0.7042, 0.4417, 4.122, 0.0], ["N", 0.7958, 0.9417, 4.122, 0.0], ["O", 0.2394, 0.1661, -4.751, -0.01], ["O", 0.2606, 0.6661, -4.751, 0.01], ["O", 0.1446, 0.9445, -4.605, 0.0], ["O", 0.3554, 0.4445, -4.605, 0.0], ["O", 0.6523, 0.2309, -3.601, 0.0], ["O", 0.8477, 0.7309, -3.601, 0.0], ["O", 0.5378, 0.8434, -3.385, 0.0], ["O", 0.9622, 0.3434, -3.385, 0.0], ["O", 0.2319, 0.0617, -2.838, 0.0], ["O", 0.2681, 0.5617, -2.838, 0.0], ["O", 0.668, 0.4126, -2.319, 0.0], ["O", 0.832, 0.9126, -2.319, 0.0], ["O", 0.5292, 0.1639, -1.045, -0.01], ["O", 0.9708, 0.6639, -1.045, 0.01], ["O", 0.0612, 0.23, -0.882, -0.02], ["O", 0.4388, 0.73, -0.882, 0.02], ["O", 0.2399, 0.4209, -0.511, -0.02], ["O", 0.2601, 0.9209, -0.511, 0.02], ["O", 0.7399, 0.0791, 0.511, -0.02], ["O", 0.7601, 0.5791, 0.511, 0.02], ["O", 0.5612, 0.27, 0.882, -0.02], ["O", 0.9388, 0.77, 0.882, 0.02], ["O", 0.0292, 0.3361, 1.045, -0.01], ["O", 0.4708, 0.8361, 1.045, 0.01], ["O", 0.168, 0.0874, 2.319, 0.0], ["O", 0.332, 0.5874, 2.319, 0.0], ["O", 0.7319, 0.4383, 2.838, 0.0], ["O", 0.7681, 0.9383, 2.838, 0.0], ["O", 0.0378, 0.6566, 3.385, 0.0], ["O", 0.4622, 0.1566, 3.385, 0.0], ["O", 0.1523, 0.2691, 3.601, 0.0], ["O", 0.3477, 0.7691, 3.601, 0.0], ["O", 0.6446, 0.5555, 4.605, 0.0], ["O", 0.8554, 0.0555, 4.605, 0.0], ["O", 0.7394, 0.3339, 4.751, -0.01], ["O", 0.7606, 0.8339, 4.751, 0.01]], "relaxed_in": "r²SCAN+rVV10"}, "bulk_crystal": {"cell": {"a": 10.839, "b": 6.037, "c": 9.484, "beta": 93.08}, "sites": [["Yb", "4e", 0.2375, 0.1818, 0.211], ["N", "4e", 0.0089, 0.1137, 0.671], ["N", "4e", 0.2882, 0.731, 0.1955], ["N", "4e", 0.3826, 0.2143, 0.9692], ["O", "4e", 0.048, 0.2467, 0.5821], ["O", "4e", 0.0815, 0.0672, 0.7755], ["O", "4e", 0.0956, 0.5338, 0.8436], ["O", "4e", 0.2194, 0.6765, 0.6021], ["O", "4e", 0.2636, 0.2332, 0.9565], ["O", "4e", 0.3151, 0.5316, 0.187], ["O", "4e", 0.3311, 0.6543, 0.7962], ["O", "4e", 0.4269, 0.1526, 0.0857], ["O", "4e", 0.4419, 0.2408, 0.3669]], "relaxed_in": "r²SCAN+rVV10", "starting_structure": "a calculated one from the Materials Project"}}, "values": {"exfoliation_energy_meV_per_Å2": 15.0, "exfoliation_energy_meV_per_atom": 17, "layer_band_gap_eV": 0.72, "layer_gap_is_direct": null, "layer_least_direct_gap_eV": 0.73, "layer_least_direct_gap_at": "Y", "layer_band_gap_hse06_eV": 4.11, "layer_band_gap_with_spin_orbit_eV": 0.61, "layer_ionisation_energy_eV": 8.42, "layer_electron_affinity_eV": 7.7, "layer_magnetic_order": "antiferromagnetic", "layer_thickness_between_outermost_nuclei_Å": 9.5, "layer_strain_when_freed_percent": {"least": 0.0, "greatest": 0.3}, "layer_spacing_in_the_crystal_Å": 10.82, "shortest_contact_between_layers_Å": 2.89}, "ground_state": {"method": "r²SCAN+rVV10", "program": "dft", "energy_above_hull_meV_per_atom": 0, "magnetic_order": "antiferromagnetic", "kind_of_order_is_decided_in_this_method": false}, "notes_on_the_results": {"notes": ["The layer's gap comes out indirect, with its valence top at Y and its conduction bottom at a point near k = (0.4, 0.5), but by under 0.1 eV, too little for the method to settle.", "In HSE06, by the DFT code, at the same positions and without spin–orbit coupling, the layer's gap is 4.11 eV. The crystal's gap in HSE06 is 4.10 eV.", "In the DFT code's r²SCAN+rVV10, the layer's gap is 0.61 eV with spin–orbit coupling and 0.72 eV without. The edges weren't searched for, so the gap with it may be narrower. The run with the coupling was started with the spins along the layer's normal.", "The remaining notes are on the crystal's structure and ground state.", "The magnetic order is undecided, since the lowest states are too close to rank with confidence.", "The gap depends on the order: in r²SCAN+rVV10 and on the same k-points, another state, with a net moment of 0.5 μB per formula unit, has a gap that is 0.05 eV narrower."]}, "run_times": {"this_property": ["r²SCAN+rVV10 single point, 12 runs (52 atoms, spin-polarised): from 83 s (20 k-points, cell with vacuum) to 2.6 min (80 k-points) on 16 vCPUs (AMD EPYC), summing to 24 min.", "r²SCAN+rVV10 relaxation in a fixed cell, 4 runs (52 atoms, 20 k-points, spin-polarised, cell with vacuum): from 1.9 min (5 steps) to 2.7 min (7 steps) on 16 vCPUs (AMD EPYC), summing to 9.0 min.", "r²SCAN+rVV10 single point with band energies, 5 runs (52 atoms, spin-polarised, cell with vacuum): from 86 s (12 k-points, bands at 14 k-points) to 3.4 min (20 k-points, bands at 39 k-points) on 16 vCPUs (AMD EPYC), summing to 14 min.", "HSE06 single point with band energies, 2 runs (52 atoms, spin-polarised): 37 min (18 k-points, bands at 3 k-points) and 78 min (6 k-points, bands at 2 k-points, cell with vacuum) on 32 vCPUs (AMD EPYC).", "r²SCAN+rVV10+SOC single point with band energies (52 atoms, 12 k-points, bands at 14 k-points, cell with vacuum): 3.5 min on 16 vCPUs (AMD EPYC).", "Together these used 75 vCPU-hours."]}}